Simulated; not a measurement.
{"formula": "Sr2MgRhO6", "space_group": "I4/m", "property": "effective masses", "method": {"name": "r²SCAN without spin–orbit coupling or phonons, as the bare bands' conductivity masses, averaged over each edge's carriers at 300 K", "program": "The DFT code and BoltzTraP2 26.3.1", "known_error": "We have no test on magnets or on bands as narrow as its holes', whose masses depend strongly on the functional, and whose real carriers often hop as small polarons."}, "notes": ["A carrier's mass is the harmonic mean over directions.", "The distance to the next band is the least at one k-point, among the states within 0.1 eV of the edge.", "The moments are held in their order, which a real crystal may have lost at 300 K. Another order, even of nearly the same energy, can halve or double a heavy mass.", "The remaining notes are on the crystal's structure and ground state.", "r²SCAN can choose the wrong magnetic order, or give one to a crystal that really has none."], "caution": "Some of these results are doubtful; see the notes after them.", "structure": {"cell": {"a": 5.534, "c": 7.922}, "sites": [["Sr", "4d", 0, 0.5, 0.25], ["Mg", "2a", 0, 0, 0], ["Rh", "2b", 0, 0, 0.5], ["O", "4e", 0, 0, 0.2576], ["O", "8h", 0.2241, 0.2914, 0]], "relaxed_in": "r²SCAN", "starting_structure": "a calculated one from the Alexandria database"}, "values": {"electron_mass_mₑ": 0.74, "electron_masses_by_direction_mₑ": {"in the ab plane": 0.5, "along c": 22}, "electron_density_of_states_mass_mₑ": 1.2, "effective_density_of_conduction_states_at_300_K_per_cm3": 3.4e+19, "distance_to_the_next_conduction_band_of_its_spin_eV": 0.51, "hole_mass_mₑ": 4.0, "hole_masses_by_direction_mₑ": {"in the ab plane": 3.0, "along c": 13}, "hole_density_of_states_mass_mₑ": 7.1, "effective_density_of_valence_states_at_300_K_per_cm3": 4.8e+20, "distance_to_the_next_valence_band_of_its_spin_eV": 0.0}, "ground_state": {"method": "r²SCAN", "program": "dft", "energy_above_hull_meV_per_atom": 0, "magnetic_order": "antiferromagnetic"}, "notes_on_the_results": {"notes": ["The gap of these bands, 0.29 eV, is well under HSE06's, 1.01, but HSE06 can overstate the gaps of such compounds, so either may be the nearer.", "The real crystal may be a metal, without these band edges.", "The magnetic cell is twice as large as the crystal's primitive cell. That folds the bands, so the next band can be the same one, brought from another wavevector.", "The remaining notes are on the crystal's structure and ground state.", "The crystal's relaxation began in space group P2_1/c with 20 atoms in the primitive cell, and ended within 0.03 Å of the higher symmetry of space group I4/m.", "Without a U, the gap in r²SCAN of a compound with moments on an open d shell can be several times too narrow.", "The ground state leaves out spin–orbit coupling, which is strong on Rh, and can change or remove the moments, and with them the order and any gap."]}, "run_times": {"this_property": ["r²SCAN single point with band energies, 5 runs (20 atoms, 150 k-points, spin-polarised): from 31 s (bands at 110 k-points) to 60 s (bands at 320 k-points) on 16 vCPUs (AMD EPYC), summing to 3.3 min.", "BoltzTraP2, band interpolation and Boltzmann transport (20 atoms, 16 bands, 631 irreducible k-points): 12 s on 4 vCPUs (Intel Xeon).", "Together these used 53 vCPU-minutes."]}}